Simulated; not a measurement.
{"formula": "CaNi2SiAs", "space_group": "I4mm", "property": "plasma frequency and Fermi velocity", "method": {"name": "r²SCAN", "program": "The DFT code and BoltzTraP2 26.3.1", "known_error": "In our tests on 28 metals, its plasma frequencies missed the measured ones by 13% in the median and were mostly too high, most of all in the magnets Fe and FeSn, at 1.7 and 2.6 times the measured."}, "notes": ["BoltzTraP2 interpolated the bands from 264 irreducible k-points. The sums over the Fermi surface are at 300 K, without spin–orbit coupling. The plasma frequency is Drude's, unscreened. All electrons are taken to have one mean free path λ, which isn't calculated. Correlations that make electrons heavier are left out."], "values": {"plasma_frequency_eV": 4.41, "rms_fermi_velocity_1e5_m_per_s": 4.34, "resistivity_times_mean_free_path_1e-16_ohm_m2": 11.9, "lowest_plasma_frequency_eV": 4.17, "highest_plasma_frequency_eV": 4.87, "resistivity_times_mean_free_path_along_best_axis_1e-16_ohm_m2": 11.1, "resistivity_times_mean_free_path_along_worst_axis_1e-16_ohm_m2": 12.4}, "structure": {"cell": {"a": 3.992, "c": 9.776}, "sites": [["Ca", "2a", 0, 0, 0], ["Ni", "4b", 0, 0.5, 0.246], ["Si", "2a", 0, 0, 0.6335], ["As", "2a", 0, 0, 0.3761]], "relaxed_in": "r²SCAN", "starting_structure": "a calculated one from the Open Quantum Materials Database"}, "ground_state": {"method": "r²SCAN", "program": "dft", "energy_above_hull_meV_per_atom": 118, "magnetic_order": "none"}, "notes_on_the_results": {"notes": ["The plasma frequency is 4.17 eV in the ab plane and 4.87 along c, with a root mean square of 4.41. On their own k-mesh, these sums have 0.62 states per eV and atom at the Fermi level.", "The resistivity times λ is 12.4 × 10⁻¹⁶ Ω m² in the ab plane and 11.1 along c, with a harmonic mean of 11.9."]}, "run_times": {"this_property": ["r²SCAN single point with band energies, 3 runs (5 atoms, 576 k-points): from 18 s (bands at 100 k-points) to 28 s (bands at 264 k-points) on 4 vCPUs, summing to 67 s.", "BoltzTraP2, band interpolation and Boltzmann transport, 2 runs (5 atoms, 4 bands): 5 s (100 irreducible k-points) and 6 s (264 irreducible k-points) on 4 vCPUs (Intel Xeon).", "Together these used 5.2 vCPU-minutes."]}}